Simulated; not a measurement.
{"formula": "MgMo2O7", "space_group": "P2_1", "property": "effective masses", "method": {"name": "r²SCAN without spin–orbit coupling or phonons, as the bare bands' conductivity masses, averaged over each edge's carriers at 300 K", "program": "The DFT code and BoltzTraP2 26.3.1"}, "notes": ["A carrier's mass is the harmonic mean over directions.", "The distance to the next band is the least at one k-point, among the states within 0.1 eV of the edge.", "A density-of-states mass gives the effective density of states at 300 K, and can lie under the conductivity mass where a band isn't parabolic.", "Values are capped at 50 mₑ. A heavier mass is only rough, and the interpolation's noise can make it far too light.", "Coordinates of k are in the reciprocal axes of the conventional cell.", "The remaining notes are on the crystal's structure and ground state.", "In a wide-gap oxide of Ti, V, Nb, Ta, Mo or W, the gap in r²SCAN is typically 0 to 15% below the measured edge of absorption, by our tests."], "caution": "Some of these results are doubtful; see the notes after them.", "values": {"electron_mass_mₑ": 9.0, "electron_masses_by_direction_mₑ": {"at 17° from the normal to the ab plane": 4.9, "along b": 11, "at 17° from a": 26}, "electron_density_of_states_mass_mₑ": 8.8, "effective_density_of_conduction_states_at_300_K_per_cm3": 6.6e+20, "conduction_bottom_at": "zone-boundary point k = (0.5, 0, 0)", "distance_to_the_next_conduction_band_eV": 0.0, "hole_mass_mₑ": 41, "hole_masses_by_direction_mₑ": {"along b": 27, "normal to the bc plane": 44, "along c": "over 50"}, "hole_density_of_states_mass_mₑ": 31, "effective_density_of_valence_states_at_300_K_per_cm3": 4.2e+21, "valence_top_at": "zone-boundary point k = (0, 0.5, 0)", "distance_to_the_next_valence_band_eV": 0.0}, "structure": {"cell": {"a": 6.824, "b": 6.564, "c": 7.281, "beta": 102.82}, "sites": [["Mg", "2a", 0.03, 0, 0.1012], ["Mo", "2a", 0.0915, 0.4927, 0.3444], ["Mo", "2a", 0.4431, 0.4013, 0.7664], ["O", "2a", 0.0199, 0.3087, 0.1625], ["O", "2a", 0.0788, 0.7163, 0.2144], ["O", "2a", 0.0777, 1.0094, 0.5148], ["O", "2a", 0.2562, 0.4794, 0.8806], ["O", "2a", 0.3286, 0.0278, 0.1458], ["O", "2a", 0.342, 0.454, 0.5043], ["O", "2a", 0.4769, 0.1467, 0.7914]], "relaxed_in": "r²SCAN", "starting_structure": "a calculated one from the Alexandria database"}, "ground_state": {"method": "r²SCAN", "program": "dft", "energy_above_hull_meV_per_atom": 100, "magnetic_order": "none"}, "notes_on_the_results": {"notes": ["Holes, whose edge lies at the zone-boundary point k = (0, 0.5, 0): 27.3 mₑ along b, 44.1 normal to the bc plane and 72 along c, with a harmonic mean of 41.0. Their density-of-states mass, with all bands and valleys, is 30.6 mₑ. Two bands meet at the edge.", "The remaining notes are on the crystal's structure and ground state.", "The crystal's relaxation moved far from the starting structure.", "Another structure of this formula, a measured one (COD 2106441) in space group P2_1/c, lies 94 meV per atom below the crystal."], "on_the_method": {"known_error": "We have no test on bands as narrow as its electrons' and holes', whose masses depend strongly on the functional, and whose real carriers often hop as small polarons."}}, "run_times": {"this_property": ["r²SCAN single point with band energies, 4 runs (20 atoms, 30 k-points): from 13 s (bands at 55 k-points) to 39 s (bands at 320 k-points) on 16 vCPUs (AMD EPYC), summing to 2.0 min.", "r²SCAN single point with band energies, 2 runs (20 atoms, 30 k-points): 11 s (bands at 1 k-point) and 27 s (bands at 5 k-points) on 4 vCPUs.", "BoltzTraP2, band interpolation and Boltzmann transport (20 atoms, 11 bands, 243 irreducible k-points): 7 s on 4 vCPUs (Intel Xeon).", "Together these used 35 vCPU-minutes."]}}